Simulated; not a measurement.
{"formula": "AgPdSe4", "space_group": "P2/m", "property": "plasma frequency and Fermi velocity", "method": {"name": "r²SCAN", "program": "The DFT code and BoltzTraP2 26.3.1", "known_error": "In our tests on 28 metals, its plasma frequencies missed the measured ones by 13% in the median and were mostly too high, most of all in the magnets Fe and FeSn, at 1.7 and 2.6 times the measured."}, "notes": ["BoltzTraP2 interpolated the bands from 1118 irreducible k-points. The sums over the Fermi surface are at 300 K, without spin–orbit coupling. The plasma frequency is Drude's, unscreened. All electrons are taken to have one mean free path λ, which isn't calculated. Correlations that make electrons heavier are left out."], "values": {"plasma_frequency_eV": 3.64, "rms_fermi_velocity_1e5_m_per_s": 5.09, "resistivity_times_mean_free_path_1e-16_ohm_m2": 20.2, "lowest_plasma_frequency_eV": 2.07, "highest_plasma_frequency_eV": 4.24, "resistivity_times_mean_free_path_along_best_axis_1e-16_ohm_m2": 15.1, "resistivity_times_mean_free_path_along_worst_axis_1e-16_ohm_m2": 51.7}, "structure": {"cell": {"a": 4.852, "b": 3.824, "c": 7.204, "beta": 92.46}, "sites": [["Ag", "1a", 0, 0, 0], ["Pd", "1f", 0, 0.5, 0.5], ["Se", "2m", 0.3092, 0, 0.3918], ["Se", "2n", 0.2233, 0.5, 0.8212]], "relaxed_in": "r²SCAN", "starting_structure": "a calculated one from the Alexandria database"}, "ground_state": {"method": "r²SCAN", "program": "dft", "energy_above_hull_meV_per_atom": 52, "magnetic_order": "none"}, "notes_on_the_results": {"notes": ["The plasma frequency is 4.24 eV along b, 4.18 at 23° from [10−1] and 2.07 along [101], with a root mean square of 3.64. On their own k-mesh, these sums have 0.44 states per eV and atom at the Fermi level.", "The resistivity times λ is 15.1 × 10⁻¹⁶ Ω m² at 25° from [10−1], 15.9 along b and 51.7 at 2° from [101], with a harmonic mean of 20.2."]}, "run_times": {"this_property": ["r²SCAN single point with band energies (6 atoms, 320 k-points, bands at 155 k-points): 19 s on 4 vCPUs (AMD EPYC).", "r²SCAN single point with band energies, 4 runs (6 atoms, 320 k-points): from 9 s (bands at 320 k-points) to 15 s (bands at 1,118 k-points) on 16 vCPUs (AMD EPYC), summing to 43 s.", "BoltzTraP2, band interpolation and Boltzmann transport, 3 runs (6 atoms, 4 bands): from 4 s (155 irreducible k-points) to 11 s (1,118 irreducible k-points) on 4 vCPUs (AMD EPYC), summing to 19 s.", "Together these used 14 vCPU-minutes."]}}